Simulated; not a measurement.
{"material": "P6₃/mmc CrSb(10-10) on Cmcm ScGe(010)", "family": "joints between two conductors", "design": {"substrate": "ScGe", "film": "CrSb", "fit": 1}, "method": "One abrupt interface between two stoichiometric slabs in vacuum, at 0 K, with the film strained to the substrate. Indices are on the axes of each space group's standard setting. Each crystal was relaxed beforehand in r²SCAN+rVV10 in VASP. The learned potential PET-MAD ranked its faces and endings, and with D3 chose the arrangement, and but for magnetic metals and some other magnets set the film's thinning and inner displacements and each slab's far face, which DFT holds as they are. r²SCAN+rVV10 in our DFT code (PAW, 480 eV, dipole correction) relaxed up to 6 Å on each side of the interface, and the same atoms of each slab alone, for up to three pairs of endings. The values are those of the pair with the highest work of separation less the cost of its two cuts, which is the potential's less what the bare slabs gain in DFT.", "check_against_measurements": {"summary": "The works were compared with published values for 30 pairs. The 6 pairs of solid elements, whose values rest on estimated surface energies, were 0.27 J/m² off (root mean square), but the 24 of a metal on a carbide, nitride or boride, mostly measured as liquid drops and then raised by 28% (the median by which the solid metals' calculated surface energies exceed their liquids' measured surface tensions), were 1.3 J/m² too high on average, and their differences hardly beat predicting none (1.15 against 1.26 J/m²). The work functions of 41 faces, nearly all of elements, were 0.31 eV off, and 0.11 eV too low on average. Works between other compounds, and the distance, are unchecked. About a fifth of the library was added after this comparison: most of its magnets, ordered alloys and semimetals, every crystal of over 24 atoms, and those with Pr, Nd or a noble gas.", "properties": {"work of separation": {"bar": "missed, with an error in a change of 1.18 J/m², against a bar of 0.45 and 1.44 for predicting no change", "least_change_taken_as_resolved": "1.45 J/m²"}, "contact potential": {"bar": "missed, with an error in a change of 0.41 eV, against a bar of 0.30 and 0.82 for predicting no change", "least_change_taken_as_resolved": "0.45 eV"}}}, "warnings": ["r²SCAN often makes a magnetic metal's moments too large, as it may CrSb's.", "Nothing tests how far the two crystals would react in time, or whether this interface could be grown. Other faces, endings or oxygen contents can give very different values."], "substrate": {"formula": "ScGe", "space_group": "Cmcm", "lattice_lengths_A": [4.009, 10.064, 3.758], "face": "(010)", "cells_in_the_ending": 1, "outer_planes_before_relaxing": "Sc, Ge at 0.5 Å, Ge at 2.3 Å, Sc at 2.7 Å", "on_the_relaxed_bare_face": "each element's outermost atom lies at a depth of 0.0 Å for Sc and 0.2 Å for Ge", "bare_work_function_eV": 2.85}, "film": {"formula": "CrSb", "space_group": "P6_3/mmc", "lattice_lengths_A": [4.161, 4.161, 5.501], "face": "(10-10)", "cells_in_the_ending": 1, "outer_planes_before_relaxing": "Sb, Cr₂ at 1.2 Å, Sb at 2.4 Å", "on_the_relaxed_bare_face": "each element's outermost atom lies at a depth of 0.0 Å for Sb and 1.2 Å for Cr", "space_group_note": "The group is that without the spins. The cell was relaxed in a magnetic order of lower symmetry.", "note": "The lattice lengths are the unstrained crystal's, and the bare levels the strained film's.", "bare_work_function_eV": 5.07}, "fit": "2 cells of CrSb(10-10) on 3 of ScGe(010), with [1-210] along [100], in 45.2 Å² and 68 atoms; the film is strained by +2.5% and −3.7% in the plane and +0.7% along its normal", "values": {"work_of_separation_J_per_m2": 1.61, "shortest_distance_across_A": 2.72, "contact_potential_eV": 2.22}, "standard_errors": {}, "definitions": {"work_of_separation_J_per_m2": "The energy to part the interface into two relaxed slabs, with the film still strained.", "shortest_distance_across_A": "The shortest distance between an atom of the substrate and one of the film.", "contact_potential_eV": "The film's work function less the substrate's, on the bare faces that join."}, "search": ["the learned potential PET-MAD, with D3's dispersion, relaxed 32 placings, and has a work of separation of 1.84 J/m² for this one", "ScGe ends, before relaxing and in one cell of its face, in Sc, Ge at 0.5 Å, Ge at 2.3 Å, Sc at 2.7 Å", "CrSb ends, before relaxing and in one cell of its face, in Sb, Cr₂ at 1.2 Å, Sb at 2.4 Å", "the potential has no spin, and was given V in place of Cr", "in the search, magnetic CrSb kept its bulk's structure throughout"], "other_endings": [], "bonding": "shortest distance across 2.72 Å (Sb–Ge, the film's atom first); contacts within 1.17 times their covalent radii and 0.7 Å of both atoms' shortest: Sb–Ge 2.2 per nm² at 2.72 Å, Sb–Sc 13.3 per nm² at 2.92–3.35 Å, Cr–Sc 8.9 per nm² at 3.14–3.51 Å", "magnetism": ["bulk CrSb is antiferromagnetic, with 3.4 µB on Cr, which came lowest from 6 collinear starts in VASP's r²SCAN before it was relaxed, by 107 meV for each magnetic atom; longer and non-collinear orders weren't tried, and the real crystal's may differ", "in our DFT code's spheres, which differ from VASP's, its magnetic atoms nearest the interface have 3.3 to 3.4 µB on Cr, against 3.4 µB on Cr at the bare face; inside the slab they have 3.2 µB on Cr", "CrSb's cells are counted as magnetic ones, and its slab's moments needn't cancel", "with spins started as in the bulk, the joined cell has 0.0 µB, and its parts 0.0"], "moments_of_the_structures_atoms_bohr_magnetons": [0.0, 0.0, 0.0, -0.0, 0.0, 0.0, 0.0, -0.01, -0.0, 0.0, 0.0, -0.01, 0.0, -0.0, 0.0, 0.0, 0.0, -0.0, 0.0, 0.01, -0.03, -0.0, -0.0, 0.01, -0.0, -0.0, -0.0, -0.0, -0.0, 0.0, -0.0, -0.0, 0.03, -0.0, 0.0, 0.0, 0.0, 3.39, -3.39, 0.0, 0.0, 3.18, -3.18, 0.0, -0.0, 3.15, -3.15, -0.0, 0.01, 3.37, -3.3, 0.0, -0.0, 3.39, -3.39, 0.0, -0.0, 3.18, -3.18, -0.0, 0.0, 3.15, -3.15, -0.0, -0.01, 3.3, -3.37, 0.0], "structure": {"cell_A": [[0.0, 4.009, 0.0], [-11.275, 0.0, 0.0], [0.0, 0.0, 40.96]], "symbols": "Sc Ge Ge Sc Sc Ge Ge Sc Sc Ge Ge Sc Sc Ge Ge Sc Sc Ge Ge Sc Sc Ge Ge Sc Sc Ge Ge Sc Sc Ge Ge Sc Sc Ge Ge Sc Sb Cr Cr Sb Sb Cr Cr Sb Sb Cr Cr Sb Sb Cr Cr Sb Sb Cr Cr Sb Sb Cr Cr Sb Sb Cr Cr Sb Sb Cr Cr Sb", "substrate_atoms": 36, "positions_from_the_learned_potential_A": [[-4.71, 0.0, 6.5], [-6.59, 2.01, 6.74], [-4.71, 2.0, 8.64], [-6.58, 0.0, 9.11], [-4.7, 2.0, 11.38], [-6.58, 0.0, 11.85], [-4.7, 4.01, 13.66], [-6.58, 2.0, 14.13], [-4.7, 0.0, 16.42], [-6.64, 2.0, 16.82], [-4.7, 2.01, 18.43], [-6.58, 0.0, 19.38], [-0.95, 0.0, 6.5], [-2.83, 2.01, 6.74], [-0.95, 2.0, 8.64], [-2.83, 0.0, 9.11], [-0.94, 2.0, 11.38], [-2.82, 0.0, 11.85], [-0.94, 4.01, 13.66], [-2.82, 2.0, 14.13], [-0.93, 0.0, 16.43], [-2.76, 2.01, 16.82], [-1.01, 2.01, 18.72], [-2.82, 0.0, 19.39], [-8.47, 0.0, 6.5], [-10.35, 2.01, 6.74], [-8.46, 2.0, 8.64], [-10.34, 0.0, 9.11], [-8.46, 2.0, 11.38], [-10.34, 0.0, 11.85], [-8.46, 4.01, 13.66], [-10.34, 2.0, 14.13], [-8.47, 4.01, 16.43], [-10.34, 2.01, 16.9], [-8.39, 2.01, 18.72], [-10.34, 0.0, 19.13], [-7.52, 0.0, 34.46], [-8.93, 2.01, 33.25], [-6.11, 2.01, 33.25], [-4.7, 0.0, 32.04], [-7.52, 2.01, 30.83], [-8.93, 0.0, 29.62], [-6.11, 0.0, 29.62], [-4.7, 2.01, 28.41], [-7.52, 0.0, 27.2], [-8.93, 2.01, 25.99], [-6.11, 2.01, 25.99], [-4.7, 0.0, 24.79], [-7.52, 2.01, 23.58], [-8.93, 0.0, 22.37], [-6.11, 0.0, 22.37], [-4.7, 2.01, 21.16], [-1.88, 0.0, 34.46], [-3.29, 2.01, 33.25], [-0.47, 2.01, 33.25], [-10.34, 0.0, 32.04], [-1.88, 2.01, 30.83], [-3.29, 0.0, 29.62], [-0.47, 0.0, 29.62], [-10.34, 2.01, 28.41], [-1.88, 0.0, 27.2], [-3.29, 2.01, 25.99], [-0.47, 2.01, 25.99], [-10.34, 0.0, 24.79], [-1.88, 2.01, 23.58], [-3.29, 0.0, 22.37], [-0.47, 0.0, 22.37], [-10.34, 2.01, 21.16]], "relaxed_positions_A": [[-4.71, 0.0, 6.5], [-6.59, 2.01, 6.74], [-4.71, 2.0, 8.64], [-6.58, 0.0, 9.11], [-4.7, 2.0, 11.38], [-6.58, 0.0, 11.85], [-4.7, 4.01, 13.66], [-6.58, 2.0, 14.13], [-4.7, 0.0, 16.42], [-6.64, 2.0, 16.83], [-4.7, 2.0, 18.48], [-6.59, 0.0, 19.3], [-0.95, 0.0, 6.5], [-2.83, 2.01, 6.74], [-0.95, 2.0, 8.64], [-2.83, 0.0, 9.11], [-0.94, 2.0, 11.38], [-2.82, 0.0, 11.85], [-0.94, 4.01, 13.66], [-2.82, 2.0, 14.13], [-0.93, 0.0, 16.42], [-2.76, 2.0, 16.83], [-1.02, 2.0, 18.73], [-2.81, 0.0, 19.3], [-8.47, 0.0, 6.5], [-10.35, 2.01, 6.74], [-8.46, 2.0, 8.64], [-10.34, 0.0, 9.11], [-8.46, 2.0, 11.38], [-10.34, 0.0, 11.85], [-8.46, 4.01, 13.66], [-10.34, 2.0, 14.13], [-8.47, 4.01, 16.42], [-10.33, 2.0, 16.91], [-8.37, 2.0, 18.73], [-10.33, 0.0, 19.17], [-7.52, 0.0, 34.45], [-8.92, 2.01, 33.24], [-6.11, 2.01, 33.24], [-4.7, 0.0, 32.04], [-7.52, 2.01, 30.83], [-8.92, 0.0, 29.62], [-6.11, 0.0, 29.62], [-4.7, 2.01, 28.41], [-7.52, 0.0, 27.2], [-8.93, 2.01, 25.99], [-6.1, 2.01, 26.02], [-4.7, 0.0, 24.79], [-7.5, 2.01, 23.63], [-8.82, 0.0, 22.34], [-6.11, 0.0, 22.4], [-4.7, 2.01, 21.19], [-1.88, 0.0, 34.45], [-3.29, 2.01, 33.24], [-0.47, 2.01, 33.24], [-10.33, 0.0, 32.04], [-1.88, 2.01, 30.83], [-3.29, 0.0, 29.62], [-0.47, 0.0, 29.62], [-10.33, 2.01, 28.41], [-1.88, 0.0, 27.2], [-3.29, 2.01, 26.02], [-0.46, 2.01, 25.99], [-10.33, 0.0, 24.73], [-1.9, 2.01, 23.63], [-3.28, 0.0, 22.4], [-0.57, 0.0, 22.34], [-10.33, 2.01, 21.3]], "largest_force_eV_per_A": 0.041}, "run_times": ["structure search with the learned potential PET-MAD and D3 (68 atoms): 76 s on 16 vCPUs (AMD EPYC).", "r²SCAN+rVV10 relaxation of a slab in our DFT code, 3 runs (32 to 68 atoms): 52 to 635 s each on 16 vCPUs (Intel Xeon).", "r²SCAN+rVV10 single point of a slab in our DFT code (68 atoms): 299 s on 60 vCPUs (Intel Xeon).", "r²SCAN+rVV10 single point of a slab in our DFT code, 2 runs (32 to 36 atoms): 85 to 105 s each on 16 vCPUs (Intel Xeon)."]}